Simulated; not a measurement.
{"formula": "RbTa2Se4", "space_group": "C2/m", "property": "Bader charges", "method": {"name": "r²SCAN+rVV10, with Bader's analysis of the density", "program": "our DFT code", "known_error": "In our tests on over 100 crystals, our DFT code's and VASP's mean charges of an element differed by 0.01 e in the median, and by about 0.3 e at most, in perchlorates, where our DFT code's match a calculation with all the electrons."}, "notes": ["A Bader charge is not an oxidation state: in a salt it's usually smaller, and in an alloy it also counts how the atoms share the space.", "Our own script averages the atoms' charges, and gives any maximum of the density on a bond between two like atoms of a non-metal or metalloid to those atoms.", "Electrons between the atoms, as in an electride, count as an atom's unless the density has a maximum there.", "The values leave out spin–orbit coupling."], "caution": "The crystal's structure or ground state is in some doubt; see the notes after the results.", "structure": {"cell": {"a": 16.934, "b": 3.571, "c": 6.181, "beta": 102.66}, "sites": [["Rb", "2a", 0, 0, 0], ["Ta", "4i", 0.253, 0, 0.3026], ["Se", "4i", 0.1401, 0, 0.5263], ["Se", "4i", 0.3319, 0, 0.9669]], "relaxed_in": "r²SCAN+rVV10", "starting_structure": "a calculated one from the Alexandria database"}, "values": {"mean_charges_e": {"Rb": 0.81, "Ta": 1.56, "Se": -0.99}, "mean_basin_volumes_Å3": {"Rb": 28.2, "Ta": 14.1, "Se": 30.5}}, "ground_state": {"method": "r²SCAN+rVV10", "program": "our DFT code", "energy_above_hull_meV_per_atom": 73, "magnetic_order": "antiferromagnetic"}, "notes_on_the_results": {"notes": ["The basins leave out 2% of the cell, where the density is under 0.001 electrons per bohr³.", "The remaining notes are on the crystal's structure and ground state.", "The crystal lies 73 meV per atom above another structure of this formula, one from our own calculations in space group P-6m2.", "Only some starts reach its moments, and DFT often gives such a metal moments that the real one lacks, so this one's may not be real.", "In its magnetic order, a distortion strains the crystal by up to 0.2% and shifts atoms by up to 0.03 Å, which is averaged out in the structure that is given."]}, "run_times": {"this_property": ["Our DFT code, r²SCAN+rVV10 single point with Bader charges (14 atoms, 288 k-points, spin-polarised): 3.5 min on 16 vCPUs (Intel Xeon)."]}}